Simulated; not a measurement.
{"step": "IrF* + H* → Ir* + HF*", "face": "Ir(211)", "about": "Part of a network of reactions for the thermal atomic layer deposition of Ir on itself. The slab was cut from the crystal at rev-vdW-DF2's lattice (a = 3.859 Å), and is 8.5 Å thick, with its lowest 50% of atoms held. It has (111) terraces three atoms wide, between (100) steps. In rev-vdW-DF2's tests of this slab with Cl, CO and an adatom, a finer k-mesh than the energies' moved an energy of adsorption by up to 0.008 eV (0.4%), a wider cell (where the site was the same) by 0.009 eV (0.5%), and more held layers by 0.02 eV (1.2%), where the percentages are of those energies' mean size.", "method": "Plane-wave PAW DFT in our DFT code. rev-vdW-DF2 made the structures and vibrations, from starts that learned potentials proposed, and r²SCAN+rVV10, optB88-vdW and RPBE are single points on those structures. optB88-vdW is close kin to rev-vdW-DF2, so their agreement shows little, and RPBE has no dispersion, so it binds large fragments too weakly. A star marks what is adsorbed. Each fragment is alone in its cell on a clean face, where a film that grows is crowded and rough. Energies are electronic, with no zero-point energy unless they say so. The slab is Ir72, with its lowest 36 atoms held, in a cell of 1.09 nm² by 25 Å, with a dipole correction. Its k-mesh is 2×2 shifted for structures and 3×3 shifted for energies, which are extrapolated from a Gaussian smearing of 0.2 eV. Each energy had a search for lower electronic states. rev-vdW-DF2's also tested for a magnet, and the other methods have spin only where it found one. Wavenumbers are with the slab held still, so by the reduced mass the stretch of a bond to one of its atoms is too low, by up to about half where that atom is much the lighter. Reactants and products are each at their lowest found, and apart, from runs that aren't among those timed here. Atoms count as bonded within 1.22 times the sum of their covalent radii plus 0.1 Å, and hollows of different stacking aren't told apart.", "search": "The learned potential PET-MAD began 18 scans and 40 guesses with the bonds half made, and refined the lowest, which it also tried at 24 other places. Another learned potential climbed from 32 copies of the lowest tops. DFT tried 2 of the lowest paths, and a lower one may exist. Moves between sites and conformers are taken to be faster than the step. One calculator jumped between all these structures, which is the likely cause of any warning on its trajectory's energy.", "known_errors": ["Against 15 barriers of small molecules on Ru, Rh, Ir and NiAl, derived from measurements (three are those of functionals that match molecular beams, one of them RPBE), the mean absolute error was 0.41 eV (46% of the mean size) in rev-vdW-DF2, 0.50 (55%) in r²SCAN+rVV10, 0.35 (39%) in optB88-vdW and 0.16 (18%) in RPBE. On average rev-vdW-DF2 put the 7 from the gas 0.56 eV (77%) too low, the 5 splittings on the surface 0.29 eV (31%) too low and the 3 recombinations 0.28 eV (22%) too high. In rev-vdW-DF2, 29 differences between them of over 0.2 eV (0.87 on average) were 58% off, and 86% had the right sign. So rev-vdW-DF2 missed our pass mark (0.2 eV and 25%, with differences under 50% off and 85% right in sign). RPBE met it. Trends between faces are barely tested. No measured case had a halogen, a precursor or a large ligand, or was on Mo or a silicide.", "In all 26 whole reactions that were checked against tabulated enthalpies (of metal halides, carbonyls and RuO₄), all four methods put the way from the gaseous precursor to the film too far uphill, by a mean 1.6 to 1.9 eV a molecule (47% to 57% of the mean size). Their spread doesn't show this error, and how it's shared among the steps is unknown.", "A random 162 steps were searched again on PET-MAD alone, about three times as hard and from another seed. In rev-vdW-DF2 its top was over 0.1 eV lower (about 14% of a typical barrier) in 24, and that much higher in 11. Only 10 of the lower ones were converged saddles that lead to the products, and those were at most 0.5 eV lower.", "As a test of the program alone, VASP made r²SCAN+rVV10 single points on the same structures for 1099 steps of smaller fragments without spin. Its barriers differed from our DFT code's by a mean 0.004 eV (0.6% of their mean size), and by at most 0.03."], "outcome": "The top is a saddle that was converged on DFT's forces, with a negative curvature along its mode. DFT relaxations from its two sides gave the structures before and after it. Those could stop at 0.05 eV/Å, so either may be a shelf and no true minimum. It's the highest point of a path of several stages, not all of which DFT followed.", "top_above_the_reactants_eV": {"rev-vdW-DF2": 1.29, "r²SCAN+rVV10": 1.42, "optB88-vdW": 1.28, "RPBE": 1.44, "range": "0.16 eV, 12% of their mean size (0.14 eV without RPBE)"}, "reaction_energy_eV": {"rev-vdW-DF2": 1.26, "r²SCAN+rVV10": 1.39, "optB88-vdW": 1.23, "RPBE": 1.24, "range": "0.16 eV, 12% of their mean size (0.16 eV without RPBE)", "signs": "agree"}, "rates": {"about": "By transition-state theory, at kT/h over the highest in free energy of the top and the two sides, with no tunnelling, diffusion or count of equivalent paths. Where two fragments meet, a constant is per site, and is to be multiplied by both coverages. The adsorbate's atoms vibrate harmonically on a rigid slab, with imaginary modes and those under 50 cm⁻¹ raised to that, which understates the entropy of what is loosely bound.", "°C": [200, 300, 400], "forward": {"rev-vdW-DF2_zero_point_change_to_the_top_eV": -0.07, "rev-vdW-DF2_prefactor_over_the_top_at_300_°C_per_s": "2.9e+12", "log10_rate_constant_per_s": {"rev-vdW-DF2": [-0.6, 1.7, 3.3], "r²SCAN+rVV10": [-2.0, 0.6, 2.4], "optB88-vdW": [-0.5, 1.8, 3.4], "RPBE": [-2.2, 0.4, 2.2], "range": [1.7, 1.4, 1.2], "range_without_RPBE": [1.5, 1.2, 1.0]}}, "backward": {"rev-vdW-DF2_zero_point_change_to_the_top_eV": -0.13, "rev-vdW-DF2_prefactor_over_the_top_at_300_°C_per_s": "2.9e+11", "log10_rate_constant_per_s": {"rev-vdW-DF2": [12.5, 12.3, 12.1], "r²SCAN+rVV10": [12.5, 12.3, 12.2], "optB88-vdW": [12.3, 12.1, 12.0], "RPBE": [10.7, 10.8, 10.9], "range": [1.8, 1.5, 1.3], "range_without_RPBE": [0.2, 0.2, 0.2]}}}, "in_rev-vdW-DF2": {"apart": {"IrF*": "Ir to 5 Ir", "H*": "H to 2 Ir", "Ir*": "Ir to 5 Ir", "HF*": "no bond to the slab"}, "along_the_path": {"before": {"eV_against_the_top_on_the_structures_mesh": -0.92, "parting_Ir1–F2_Å": 1.89, "forming_F2–H3_Å": 3.56, "bonded": "Ir to 5 Ir; H to 1 Ir"}, "top": {"eV_against_the_top_on_the_structures_mesh": 0.0, "parting_Ir1–F2_Å": 2.11, "forming_F2–H3_Å": 1.25, "bonded": "Ir to 5 Ir; H to 1 Ir"}, "after": {"eV_against_the_top_on_the_structures_mesh": -0.2, "parting_Ir1–F2_Å": 2.38, "forming_F2–H3_Å": 0.97, "bonded": "Ir to 5 Ir"}}, "at_the_top": {"bonds_to_the_slab_Å": {"Ir1–Ir(s)": [2.56, 2.57, 2.6, 2.6, 2.79], "H3–Ir(s)": [1.85]}, "own_bonds_Å": {"Ir1–F2": 2.11, "F2–H3": 1.25}, "bader_charge_e": -0.04, "bader_charges_e": {"Ir1": 0.22, "F2": -0.61, "H3": 0.36}, "work_function_eV": {"clean": 5.53, "with_it": 5.62}, "d_band_centre_of_the_bonded_atoms_when_clean_eV": -2.13, "largest_move_of_a_slab_atom_Å": 0.09, "wavenumbers_cm-1": "1010i 97 109 115 152 292 435 653 847", "structure_Å": "Ir1 0.00 0.00 0.76; F2 1.81 -0.11 1.85; H3 2.66 -0.05 0.94; Ir(s) 1.16 -0.70 -1.40; Ir(s) -1.02 1.09 -1.33; Ir(s) 1.45 1.89 -0.68; Ir(s) -2.39 -0.71 0.04; Ir(s) -0.32 -2.47 0.02; Ir(s) 3.60 0.16 -0.63"}}, "run_times": ["a search for a fragment's poses with the learned potential PET-MAD (74 atoms): 228 s on 16 vCPUs (Intel Xeon).", "a search for a step's saddles with the learned potential PET-MAD (75 atoms): 2,073 s on 16 vCPUs (Intel Xeon).", "rev-vdW-DF2 search for a saddle and its ends in our DFT code, with the learned potential PET-MAD choosing the steps (75 atoms): 892 s on 16 vCPUs (AMD EPYC).", "rev-vdW-DF2 relaxation of a slab in our DFT code (72 atoms): 37 s on 16 vCPUs (AMD EPYC).", "rev-vdW-DF2 single point on a slab in our DFT code, with a search for lower electronic states, 3 runs (72 to 75 atoms): 23 to 617 s each on 16 vCPUs (AMD EPYC, Intel Xeon).", "r²SCAN+rVV10 single point on a slab in our DFT code, with a search for lower electronic states, 2 runs (72 to 75 atoms): 120 to 364 s each on 16 vCPUs (AMD EPYC, Intel Xeon).", "optB88-vdW single point on a slab in our DFT code, with a search for lower electronic states, 2 runs (72 to 75 atoms): 48 to 78 s each on 16 vCPUs (AMD EPYC).", "RPBE single point on a slab in our DFT code, with a search for lower electronic states, 2 runs (72 to 75 atoms): 37 to 132 s each on 16 vCPUs (AMD EPYC, Intel Xeon).", "searches for saddles and their ends with a learned potential, and not DFT (75 atoms): 14 s on one shared H100.", "rev-vdW-DF2 force constants of an adsorbate by finite differences in our DFT code (75 atoms): 1,007 s on 16 vCPUs (Intel Xeon)."]}